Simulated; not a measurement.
{"formula": "Sc5GeBi2", "space_group": "Pnma", "property": "electric field gradients and quadrupole couplings", "method": {"name": "r²SCAN", "program": "dft", "known_error": "In our tests on 74 crystals, none a known magnet or with a U, 83 quadrupole couplings lay typically 10% from the measured ones, but small ones can be far off, and in four salts with nearly degenerate d orbitals Fe's Mössbauer splittings were mostly 1.6 to 3 times too large."}, "notes": ["The gradients are for atoms at rest. Vzz is the tensor's principal value of largest size. A coupling is the size of eQVzz/h, for the isotope's tabulated quadrupole moment Q (Stone, IAEA, INDC(NDS)-0833, 2021, and for Bi arXiv:2503.19488). A site's number counts its element's sites in the structure's order. The gradients are calculated with harder PAW data than usual, which can change the gradients at elements other than Bi by about a tenth.", "Spin–orbit coupling is left out, which can move the gradients at and beside Bi. In our tests it moved some heavy elements' by next to nothing, and Bi's in Bi₂Se₃ by over half.", "The gradients are those of the magnetic state, whose order, uneven filling of the orbitals or slight distortion can give a site a gradient or an asymmetry that the structure's symmetry forbids. Where it makes a site's atoms differ, the largest is given. An NQR line leaves out the hyperfine field of that order, which would split it."], "caution": "Some of these results are doubtful; see the notes after them.", "values": {"sites": {"Sc1": {"Vzz_1e21_V_per_m2": -3.28, "asymmetry": 0.53, "isotope": "45Sc", "quadrupole_coupling_size_MHz": 17.4, "highest_NQR_line_MHz": 3.62}, "Sc2": {"Vzz_1e21_V_per_m2": 1.96, "asymmetry": 0.9, "isotope": "45Sc", "quadrupole_coupling_size_MHz": 10.4, "highest_NQR_line_MHz": 2.04}, "Sc3": {"Vzz_1e21_V_per_m2": -4.48, "asymmetry": 0.24, "isotope": "45Sc", "quadrupole_coupling_size_MHz": 23.8, "highest_NQR_line_MHz": 5.07}, "Sc4": {"Vzz_1e21_V_per_m2": -3.57, "asymmetry": 0.66, "isotope": "45Sc", "quadrupole_coupling_size_MHz": 19.0, "highest_NQR_line_MHz": 3.88}, "Ge": {"Vzz_1e21_V_per_m2": 4.24, "asymmetry": 0.12, "isotope": "73Ge", "quadrupole_coupling_size_MHz": 20.1, "highest_NQR_line_MHz": 3.34}, "Bi": {"Vzz_1e21_V_per_m2": -11.0, "asymmetry": 0.91, "Vzz_axis": "at 40° to its shortest bond (to Sc)", "isotope": "209Bi", "quadrupole_coupling_size_MHz": 112, "highest_NQR_line_MHz": 17.3}}}, "structure": {"cell": {"a": 11.265, "b": 8.709, "c": 7.564}, "sites": [["Sc", "4c", 0.003, 0.25, 0.037], ["Sc", "4c", 0.2154, 0.25, 0.333], ["Sc", "4c", 0.2917, 0.25, 0.859], ["Sc", "8d", 0.0615, 0.0579, 0.6817], ["Ge", "4c", 0.4753, 0.25, 0.0927], ["Bi", "8d", 0.1742, 0.5107, 0.0681]], "relaxed_in": "r²SCAN", "starting_structure": "a guess, made by putting other elements into another crystal's structure, and relaxing or resizing it with learned potentials"}, "ground_state": {"method": "r²SCAN", "program": "dft", "energy_above_hull_meV_per_atom": 0, "magnetic_order": "ferromagnetic", "kind_of_order_is_decided_in_this_method": false}, "notes_on_the_results": {"notes": ["By Löwdin's projections, Bi's p orbital along the axis of Vzz holds 1.35 electrons, and the two across it 1.34 each on average. These counts move charge from anions to cations, so they compare only between sites with like neighbours, and to about 0.03 electron. In our tests an imbalance of under 0.2 electron followed the gradient poorly.", "At Sc1, Sc2, Sc3, Sc4 and Ge, a coarser mesh of k-points may change the gradient by up to a quarter, or by 0.04 × 10²¹ V/m² where it is small.", "Where the asymmetry is near 1, Vzz's sign and axis say little.", "The remaining notes are on the crystal's structure and ground state.", "The magnetic order is undecided, since the lowest states are too close to rank with confidence. DFT often gives a metal weak moments that the real one lacks, so this one's may not be real."]}, "run_times": {"this_property": ["r²SCAN single point with electric field gradients, 2 runs (32 atoms, spin-polarised, 800 eV cutoff): 3.8 min (72 k-points) and 11 min (144 k-points) on 16 vCPUs (Intel Xeon).", "r²SCAN single point (32 atoms, 120 k-points, spin-polarised): 3.1 min on 16 vCPUs (Intel Xeon).", "Together these used 4.7 vCPU-hours."]}}